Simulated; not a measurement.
{"formula": "RbClO4", "space_group": "Pnma", "property": "lattice thermal conductivity", "of": {"temperature_K": 600}, "method": {"name": "the phonons' Boltzmann equation with three-phonon, four-phonon and isotope scattering, and wave-like tunnelling between branches, on forces from r²SCAN", "program": "The DFT code, phono3py 4.13 and FourPhonon 1.3, with our own scripts for the force constants", "known_error": "In our tests near 300 K, some in PBEsol, crystals that were too anharmonic for this method or had imaginary modes came out at 0.3 to 4 times the measured value."}, "notes": ["An element's sites are numbered in the order in which the structure lists them.", "Wavevectors q are in the reciprocal axes of the conventional cell.", "The remaining notes are on the crystal's structure and ground state.", "The gap in r²SCAN is typically 20 to 30% too narrow, by our tests."], "caution": "Some of these results are doubtful; see the notes after them.", "structure": {"cell": {"a": 9.263, "b": 5.772, "c": 7.482}, "sites": [["Rb", "4c", 0.182, 0.25, 0.1608], ["Cl", "4c", 0.0685, 0.25, 0.6901], ["O", "4c", 0.1859, 0.25, 0.5623], ["O", "4c", 0.4312, 0.25, 0.9005], ["O", "8d", 0.0799, 0.0455, 0.8028]], "relaxed_in": "r²SCAN", "starting_structure": "a measured one from the Crystallography Open Database"}, "values": {"conductivity_W_per_m_K": null}, "ground_state": {"method": "r²SCAN", "program": "dft", "energy_above_hull_meV_per_atom": 19, "magnetic_order": "none"}, "notes_on_the_results": {"notes": ["The conductivity isn't settled, since at 600 K the calculated widths of its phonons are on average 65.2% of their frequencies, counting none as over 100%, and we trust this perturbation theory only up to 8%. Without four-phonon scattering, whose calculated rates are unsure once they are so high, the mean width would be 10.1%. The fitted force constants give no imaginary phonon.", "The solution itself came to 2.00 W/(m K), as a mean over directions. That and the figures below may be far off, and count as no values. In our tests, crystals that were too anharmonic mostly came out at 0.4 to 0.9 times their measured conductivities, but CuI at 4 times. The force constants were fitted to the forces in 58 randomly displaced supercells, with Born charges found by perturbation theory with r²SCAN.", "By direction, the solution came to 2.17 W/(m K) along a, 1.90 along b and 1.94 along c.", "The heat capacity is 2.16 MJ/(m³ K). In displacements as large as classical thermal motion's, the cubic forces are 20% of the harmonic ones. The strongest bonds set that figure, which says little of a loosely held atom. Over all the modes, most of which carry little heat, the phonons' widths are on average 65.2% of their frequencies, and would be 10.1% without four-phonon scattering. Four-phonon collisions make 84% of the scattering of those that carry the heat.", "Half of the heat is carried by phonons below 28 cm⁻¹, and nine tenths below 623, in a spectrum that reaches 1194 and whose widest gap runs from 630 to 949. Half is carried by free paths of over 0.30 nm, in modes that hold 0.72% of the heat capacity. Half is carried by phonons that are faster than 1.4 km/s, and half by those that live longer than 0.23 ps. These medians follow whichever modes still carry the heat, so more scattering can raise them.", "By frequency, in steps of 100 cm⁻¹ from zero, the shares of the heat are 81, 2, 0, 0, 2, 0 and 11%, with 4% above 700. By branch, counted from the lowest at each wavevector, the first 6 carry 18, 25, 22, 2, 1 and 1%, and the other 66 together 32%.", "These are the 8 modes with the largest shares of the heat on this mesh of 245 wavevectors, each with its number of equivalent wavevectors, its frequency, speed and lifetime, and their joint share: branch 3 at q = (0, 1/7, 0), ×2, 24 cm⁻¹, 2.8 km/s, 0.77 ps, 6.8%; branch 2 at q = (0, 0, 1/7), ×2, 11 cm⁻¹, 1.6 km/s, 3.1 ps, 6.4%; branch 3 at q = (1/5, 0, 0), ×2, 22 cm⁻¹, 2.9 km/s, 0.63 ps, 5.0%; branch 2 at q = (0, 1/7, 1/7), ×4, 19 cm⁻¹, 1.9 km/s, 0.46 ps, 2.9%; branch 1 at q = (2/5, 1/7, 1/7), ×8, 23 cm⁻¹, 1.4 km/s, 0.57 ps, 2.8%; branch 2 at q = (1/5, 1/7, 1/7), ×8, 22 cm⁻¹, 2.2 km/s, 0.17 ps, 2.6%; branch 3 at q = (1/5, 1/7, 0), ×4, 35 cm⁻¹, 2.7 km/s, 0.17 ps, 2.1%; branch 2 at q = (0, 1/7, 0), ×2, 15 cm⁻¹, 1.9 km/s, 0.49 ps, 1.9%. The modes nearest Γ also stand for the longer waves that the mesh misses, so their shares, and those of the lowest frequencies, depend on the mesh. The four-phonon rates are sampled at random, so the lifetime and share of a mode that is scattered mostly that way can be far off.", "It would be 9% higher without four-phonon scattering, the same with one isotope of each element, and the same by relaxation times, which treat every collision as resisting the flow. Tunnelling between modes gives 99% of it, or 2.0 W/(m K), which is left out of the shares of the heat above. In grains of 100 nm, whose walls scatter every phonon, it is 2.00 W/(m K), or 100% as much. That includes 2.0 W/(m K) of tunnelling, which was calculated again with the walls' scattering added to the modes' widths. Of the heat in those grains, tunnelling aside, half is carried below 28 cm⁻¹ and nine tenths below 623, and the lowest three branches carry 65%. With tunnelling, the conductivity within such a grain is 2.17 W/(m K) along a, 1.90 along b and 1.94 along c. Tunnelling isn't calculated again for the mean values without four-phonon scattering and with one isotope of each element, but is held at 2.0 W/(m K).", "By the fitted force constants, the lowest optical mode at Γ is 37 cm⁻¹, moving the atoms mostly along b, with 53% of its kinetic energy on O (32% on O2 and 15% on O3), 32% on Rb and 14% on Cl; and the lowest mode of the waves that double the cell, at q = (0, 0, 1/2), is 23 cm⁻¹, moving the atoms mostly along b, with 45% of its kinetic energy on Rb, 38% on O (17% on O3 and 15% on O2) and 16% on Cl. Under 40 cm⁻¹ the fit can be off by tens of cm⁻¹, and can hide a weak instability. A mode can be low because its atoms are heavy, so these shares needn't show which atom is held most loosely.", "At 600 K its phonons are strongly damped. Heat then also shifts their frequencies, which is left out, and can change the value by a third or more. The widths and the four-phonon share may be too high, and the conductivity too low, since the crystal has stiff bonds, with phonons up to 1194 cm⁻¹, and where such bonds swing, as in a molecular ion, this method can overstate four-phonon scattering.", "A separate calculation of its harmonic spectrum, by frozen waves, found no imaginary mode at its own wavevectors."]}, "run_times": {"this_property": ["Drawing of randomly displaced supercells: 3 s on 4 vCPUs (AMD EPYC).", "r²SCAN single point, 62 runs: from 5 s (72 atoms, 4 k-points) to 29 s (120 atoms, 6 k-points) on 16 vCPUs (AMD EPYC), summing to 14 min.", "r²SCAN DFPT permittivity and Born charges with their ground state (24 atoms, 24 k-points, further k-points of its own for the field's response): 17 s on 16 vCPUs (AMD EPYC).", "phono3py and FourPhonon, phonon Boltzmann transport with three-phonon scattering and randomly sampled four-phonon processes, after a fit of force constants to given forces (24 atoms, 245 three-phonon q-points): 4.2 min on 16 vCPUs (Intel Xeon).", "Together these used 5.0 vCPU-hours."]}}